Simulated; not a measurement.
{"formula": "BaRu(BO3)2", "space_group": "R-3c", "property": "magnetic ordering temperature, exchange couplings and magnons", "method": {"name": "r²SCAN fit to collinear orders' energies, with a classical Monte Carlo", "program": "The DFT code and UppASD 6.0.2", "known_error": "On insulators in our tests, it came within a quarter of the measured ordering temperature for 8 of 17, and was mostly too high."}, "notes": ["These values belong to the calculated collinear order, which may well not be the real one, and another order would have others.", "The couplings are from the energies of collinear orders, with the relaxed crystal held. 10 runs were made, in cells of up to 40 atoms. The k-meshes have 48 to 100 points.", "The magnons are from linear spin-wave theory without anisotropy.", "The Curie–Weiss temperature is much rougher than an ordering temperature, and can have the wrong sign where couplings compete.", "A coupling's neighbours are the number of such pairs that an atom of its first site has, on average.", "With the same couplings, quantum spins S would have mean-field and Curie–Weiss temperatures (S + 1)/S times as large as these classical ones.", "The remaining notes are on the crystal's structure and ground state.", "r²SCAN can choose the wrong magnetic order, or give one to a crystal that really has none."], "caution": "The crystal's structure or ground state is in some doubt; see the notes after the results.", "structure": {"cell": {"a": 5.008, "c": 34.164}, "sites": [["Ba", "6a", 0, 0, 0.25], ["Ru", "6b", 0, 0, 0], ["B", "12c", 0, 0, 0.1356], ["O", "36f", 0.0298, 0.4388, 0.2996]], "relaxed_in": "r²SCAN", "starting_structure": "a calculated one from the Open Quantum Materials Database"}, "values": {"neel_temperature_K": 44, "mean_field_temperature_K": 67, "curie_weiss_temperature_K": 59, "model_keeps_the_order": true, "magnon_bandwidth_meV": 25, "fastest_magnon_speed_km_per_s": 2.3, "slowest_magnon_speed_km_per_s": 0.88, "mean_spins_with_what_they_induce_μB": {"Ru": 2.0}, "chief_couplings": [{"pair": "Ru–Ru", "distance_Å": 5.01, "neighbours": 6, "spins": "parallel", "J_meV": 2.71}, {"pair": "Ru–Ru", "distance_Å": 6.39, "neighbours": 6, "spins": "opposed", "J_meV": -0.06}, {"pair": "Ru–Ru", "distance_Å": 8.12, "neighbours": 6, "spins": "opposed", "J_meV": -0.11}]}, "ground_state": {"method": "r²SCAN", "program": "dft", "energy_above_hull_meV_per_atom": 69, "magnetic_order": "antiferromagnetic"}, "notes_on_the_results": {"notes": ["They are fitted to E = −Σ J e·e over pairs of unit vectors, so a positive J favours parallel spins. There are 3 couplings, out to 8.1 Å, which take in those of longer bonds. The fit misses the energies by 0.02 meV per spin, where those energies span 12 meV per spin.", "All of one atom's couplings add up to: Ru +17.3 meV. In such a sum each counts as positive where it favours this order. In the model, parallel spins lie 1.0 meV per spin above this order, with the structure held.", "In the model this order is stable against every small turn, so no spiral, canting or other order lies lower.", "The remaining notes are on the crystal's structure and ground state.", "Without a U, the gap in r²SCAN of a compound with moments on an open d shell can be several times too narrow.", "The ground state leaves out spin–orbit coupling, which is strong on Ru, and can change or remove the moments, and with them the order and any gap."]}, "run_times": {"this_property": ["r²SCAN single point, 9 runs (spin-polarised): from 5 s (20 atoms, 100 k-points) to 44 s (40 atoms, 48 k-points) on 16 vCPUs, summing to 3.8 min.", "r²SCAN single point (20 atoms, 100 k-points, spin-polarised): 27 s on 4 vCPUs (Intel Xeon).", "UppASD, classical Heisenberg Monte Carlo temperature scan with the model's ground state and spin waves (2 spins and 18 couplings per cell, supercells of some thousands of spins): 39 s on 16 vCPUs (AMD EPYC).", "Together these used 74 vCPU-minutes."]}}